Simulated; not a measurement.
{"formula": "Zr2PN", "space_group": "P6_3/mmc", "property": "Bader charges", "method": {"name": "r²SCAN, with Bader's analysis of the density", "program": "our DFT code", "known_error": "In our tests on over 100 crystals, our DFT code's and VASP's mean charges of an element differed by 0.01 e in the median, and by about 0.3 e at most, in perchlorates, where our DFT code's match a calculation with all the electrons."}, "notes": ["A Bader charge is not an oxidation state: in a salt it's usually smaller, and in an alloy it also counts how the atoms share the space.", "Our own script averages the atoms' charges, and gives any maximum of the density on a bond between two like atoms of a non-metal or metalloid to those atoms.", "Electrons between the atoms, as in an electride, count as an atom's unless the density has a maximum there."], "values": {"mean_charges_e": {"Zr": 1.79, "P": -1.63, "N": -1.96}, "mean_basin_volumes_Å3": {"Zr": 12.7, "P": 21.9, "N": 13.3}}, "structure": {"cell": {"a": 3.419, "c": 11.99}, "sites": [["Zr", "4f", "1/3", "2/3", 0.602], ["P", "2c", "1/3", "2/3", 0.25], ["N", "2a", 0, 0, 0]], "relaxed_in": "r²SCAN", "starting_structure": "a calculated one from the Open Quantum Materials Database"}, "ground_state": {"method": "r²SCAN", "program": "our DFT code", "energy_above_hull_meV_per_atom": 101, "magnetic_order": "none"}, "run_times": {"this_property": ["Our DFT code, r²SCAN single point with Bader charges (8 atoms, 1,125 k-points): 24 s on 4 vCPUs (Intel Xeon)."]}}